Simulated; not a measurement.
{"formula": "CsCrAs2O7", "space_group": "P2_1/c", "property": "refractive index and optical absorption", "method": {"name": "r²SCAN+U by independent particles, moved to HSE06's gap, without excitons, local fields, phonons or spin–orbit coupling", "program": "dft", "known_error": "We have no test on magnets, and in our tests on 54 other crystals with direct gaps over 1.2 eV, it missed the refractive index measured below the gap by 3% on average."}, "notes": ["In a magnet one shift for all transitions is crude, and those within an ion's own shell, which colour many such crystals, are missing.", "The onsets share the error of HSE06's gap. In our tests on 44 magnetic insulators of 3d metals, HSE06 missed the measured gap, mostly an edge of absorption, by 0.7 eV on average, and was usually too wide.", "The remaining notes are on the crystal's structure and ground state.", "In our tests on oxides, the gap in r²SCAN with a U missed measured ones by 0.5 eV on average, and was about as often too wide as too narrow.", "r²SCAN+U can choose the wrong magnetic order, or give one to a crystal that really has none."], "structure": {"cell": {"a": 7.94, "b": 10.115, "c": 8.685, "beta": 105.92}, "sites": [["Cs", "4e", 0.1792, 0.1965, 0.0441], ["Cr", "4e", 0.2393, 0.6009, 0.2668], ["As", "4e", 0.1358, 0.5895, 0.8408], ["As", "4e", 0.4304, 0.6315, 0.686], ["O", "4e", 0.0169, 0.5074, 0.276], ["O", "4e", 0.0968, 0.7404, 0.7587], ["O", "4e", 0.1523, 0.5804, 0.0334], ["O", "4e", 0.2956, 0.6054, 0.505], ["O", "4e", 0.3372, 0.5361, 0.8134], ["O", "4e", 0.3655, 0.075, 0.7817], ["O", "4e", 0.4414, 0.7116, 0.2531]], "relaxed_in": "r²SCAN+U (U = 1 eV on Cr)", "starting_structure": "a measured one from the Crystallography Open Database"}, "values": {"refractive_index_at_long_wavelengths": 1.76, "electronic_permittivity": 3.09, "refractive_index_at_589_nm": 1.78, "refractive_index_at_589_nm_by_polarisation": {"at 28° from a": 1.77, "along b": 1.78, "at 44° from c": 1.8}, "birefringence_at_long_wavelengths": 0.027, "birefringence_at_589_nm": 0.029, "abbe_number": 42, "onset_of_direct_absorption_at_1_per_μm_eV": 4.73, "onset_above_band_gap_eV": 0.36, "onset_of_direct_absorption_at_10_per_μm_eV": 6.04, "direct_absorption_at_589_nm_per_μm": 0, "efficiency_of_an_ideal_solar_cell_0.5_μm_thick_by_direct_absorption_percent": 0.0}, "ground_state": {"method": "r²SCAN+U", "program": "dft", "energy_above_hull_meV_per_atom": 0, "magnetic_order": "antiferromagnetic"}, "notes_on_the_results": {"notes": ["Every transition is moved up by 1.52 eV, which makes the least direct gap 4.37 eV, as in HSE06. That is also its band gap.", "The transition across r²SCAN+U's least direct gap is forbidden or nearly so: its Kane energy 2|p|²/m is under 0.01 eV. The first transition at that point whose mean Kane energy is 1 eV or more lies 2.06 eV higher.", "Direct absorption that is under 1 per μm, but can still matter in a thick piece, begins at the least direct gap of 4.37 eV.", "Some polarisation reaches 1 per μm at 4.63 eV, and at 4.90 eV all of them do, a spread of 0.27 eV. The first polarisation lies at 6° from c and the last at 17° from a, 63° apart. In between, the strongest absorption falls back to 1.4 per μm, at 4.86 eV.", "Up to 11 eV, the mean ε₂, smoothed by 0.1 eV, has peaks of 0.31 at 5.3 eV and 2.9 at 7.6 eV."]}, "run_times": {"this_property": ["HSE06 single point with band energies (88 atoms, 4 k-points, bands at 1 k-point, spin-polarised): 1.8 min on 32 vCPUs (AMD EPYC).", "r²SCAN+U single point with independent-particle optics (88 atoms, 36 k-points, 697 bands, k·p interpolation between the k-points, spin-polarised): 8.5 min on 16 vCPUs (AMD EPYC).", "r²SCAN+U single point with independent-particle optics (88 atoms, 36 k-points, 1 k-point for the optics, 181 empty bands, spin-polarised): 5.0 min on 16 vCPUs (AMD EPYC).", "Together these used 4.6 vCPU-hours."]}}